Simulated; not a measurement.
{"formula": "YScPtAu", "space_group": "P4mm", "property": "plasma frequency and Fermi velocity", "method": {"name": "r²SCAN", "program": "The DFT code and BoltzTraP2 26.3.1", "known_error": "In our tests on 28 metals, its plasma frequencies missed the measured ones by 13% in the median and were mostly too high, most of all in the magnets Fe and FeSn, at 1.7 and 2.6 times the measured."}, "notes": ["BoltzTraP2 interpolated the bands from 550 irreducible k-points. The sums over the Fermi surface are at 300 K, without spin–orbit coupling. The plasma frequency is Drude's, unscreened. All electrons are taken to have one mean free path λ, which isn't calculated. Correlations that make electrons heavier are left out."], "structure": {"cell": {"a": 3.414, "c": 6.956}, "sites": [["Y", "1a", 0, 0, 0], ["Sc", "1a", 0, 0, 0.4798], ["Pt", "1b", 0.5, 0.5, 0.2651], ["Au", "1b", 0.5, 0.5, 0.715]], "relaxed_in": "r²SCAN", "starting_structure": "a calculated one from the Alexandria database"}, "values": {"plasma_frequency_eV": 5.93, "rms_fermi_velocity_1e5_m_per_s": 6.23, "resistivity_times_mean_free_path_1e-16_ohm_m2": 9.23, "lowest_plasma_frequency_eV": 5.52, "highest_plasma_frequency_eV": 6.12, "resistivity_times_mean_free_path_along_best_axis_1e-16_ohm_m2": 8.83, "resistivity_times_mean_free_path_along_worst_axis_1e-16_ohm_m2": 10.2}, "ground_state": {"method": "r²SCAN", "program": "dft", "energy_above_hull_meV_per_atom": 60, "magnetic_order": "none"}, "notes_on_the_results": {"notes": ["The plasma frequency is 6.12 eV in the ab plane and 5.52 along c, with a root mean square of 5.93. On their own k-mesh, these sums have 0.70 states per eV and atom at the Fermi level.", "The resistivity times λ is 8.83 × 10⁻¹⁶ Ω m² in the ab plane and 10.2 along c, with a harmonic mean of 9.23."]}, "run_times": {"this_property": ["r²SCAN single point with band energies, 5 runs (4 atoms, 512 k-points): from 10 s (bands at 105 k-points) to 21 s (bands at 550 k-points) on 4 vCPUs (AMD EPYC), summing to 80 s.", "BoltzTraP2, band interpolation and Boltzmann transport, 3 runs (4 atoms, 4 bands): from 11 s (243 irreducible k-points) to 14 s (550 irreducible k-points) on 4 vCPUs (AMD EPYC), summing to 37 s.", "Together these used 7.8 vCPU-minutes."]}}